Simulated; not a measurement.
{"formula": "Mg8CuZn4", "space_group": "I4/m", "property": "plasma frequency and Fermi velocity", "method": {"name": "r²SCAN", "program": "The DFT code and BoltzTraP2 26.3.1", "known_error": "In our tests on 28 metals, its plasma frequencies missed the measured ones by 13% in the median and were mostly too high, most of all in the magnets Fe and FeSn, at 1.7 and 2.6 times the measured."}, "notes": ["BoltzTraP2 interpolated the bands from 6772 irreducible k-points. The sums over the Fermi surface are at 300 K, without spin–orbit coupling. The plasma frequency is Drude's, unscreened. All electrons are taken to have one mean free path λ, which isn't calculated. Correlations that make electrons heavier are left out."], "caution": "The crystal's structure or ground state is in some doubt; see the notes after the results.", "structure": {"cell": {"a": 12.376, "c": 3.169}, "sites": [["Mg", "8h", 0.061, 0.3549, 0], ["Mg", "8h", 0.1468, 0.7828, 0], ["Cu", "2a", 0, 0, 0], ["Zn", "8h", 0.3413, 0.5308, 0]], "relaxed_in": "r²SCAN", "starting_structure": "a calculated one from the Alexandria database"}, "values": {"plasma_frequency_eV": 6.41, "rms_fermi_velocity_1e5_m_per_s": 9.31, "resistivity_times_mean_free_path_1e-16_ohm_m2": 11.9, "lowest_plasma_frequency_eV": 6.37, "highest_plasma_frequency_eV": 6.49, "resistivity_times_mean_free_path_along_best_axis_1e-16_ohm_m2": 11.7, "resistivity_times_mean_free_path_along_worst_axis_1e-16_ohm_m2": 12.0}, "ground_state": {"method": "r²SCAN", "program": "dft", "energy_above_hull_meV_per_atom": 90, "magnetic_order": "none"}, "notes_on_the_results": {"notes": ["The plasma frequency is 6.37 eV in the ab plane and 6.49 along c, with a root mean square of 6.41. On their own k-mesh, these sums have 0.34 states per eV and atom at the Fermi level.", "The resistivity times λ is 12.0 × 10⁻¹⁶ Ω m² in the ab plane and 11.7 along c, with a harmonic mean of 11.9.", "The remaining notes are on the crystal's structure and ground state.", "The crystal's relaxation moved far from the starting structure."]}, "run_times": {"this_property": ["r²SCAN single point with band energies, 15 runs (13 atoms, 192 k-points): from 4 s (bands at 53 k-points) to 71 s (bands at 1,693 k-points) on 16 vCPUs, summing to 6.4 min.", "BoltzTraP2, band interpolation and Boltzmann transport, 5 runs (13 atoms, 8 bands): from 20 s (53 irreducible k-points) to 96 s (2,639 irreducible k-points) on 4 vCPUs (AMD EPYC), summing to 3.4 min.", "BoltzTraP2, band interpolation and Boltzmann transport (13 atoms, 8 bands, 6,772 irreducible k-points): 2.4 min on 32 vCPUs (AMD EPYC).", "Together these used 3.2 vCPU-hours."]}}